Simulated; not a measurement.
{"formula": "PaRuZn2", "space_group": "P2_1/m", "property": "relaxed structure and formation energy", "method": {"name": "r²SCAN", "program": "dft", "known_error": "On compounds of Pa to Cm in our tests, with or without rVV10, it missed over 50 measured formation enthalpies by 0.07 to 0.08 eV per atom and 147 volumes by 2.2% on average. Its competing phases and elements may have used any of our builds. Put on one zero, their energies agreed within 0.13 meV per atom in nine of ten, but about one magnetic run in fifty ended in another state."}, "notes": ["A learned potential took the relaxation's first steps, and DFT finished it. No distortion of lower symmetry was looked for, except any that an order of spins or orbitals brings, so the crystal may be unstable against one.", "The values with spin–orbit coupling rest on a further run, with no atom moved. All the others leave it out. With Pa to Cm we haven't tested the coupling's effect on the formation energy against measurement, and it can differ much between functionals and between programs.", "The hull is built from a list of measured and predicted phases of these elements, in the same method. Most of those were relaxed by a learned potential and then loosely by DFT, which in a few left the potential's cell as it was.", "In our tests the cohesive energies of 22 transition metals missed by 0.4 eV per atom on average, and a compound carries its elements' errors in proportion.", "In our tests the cohesive energies of Th to Cm missed by up to 1 eV per atom.", "The states at the Fermi level are averaged over about 0.1 eV.", "Our list of phases has no other structure of this formula, so none was compared.", "Few compounds of Pa have been made, so a missing competing phase is likelier than usual.", "Protactinium has no stable isotope, so this crystal is radioactive.", "DFT can miss strong correlation in the 5f bands of protactinium, so the real states at the Fermi level may be quite different."], "structure": {"cell": {"a": 4.638, "b": 6.508, "c": 4.908, "beta": 107.75}, "sites": [["Pa", "2e", 0.0373, 0.25, 0.1464], ["Ru", "2e", 0.8952, 0.25, 0.6423], ["Zn", "4f", 0.4154, 0.0522, 0.7252]], "relaxed_in": "r²SCAN", "before_relaxation": {"source": "a calculated one from the Open Quantum Materials Database", "space_group": "P2_1/m", "cell": {"a": 4.651, "b": 6.513, "c": 4.948, "beta": 107.16}, "sites": [["Pa", "2e", 0.038, 0.25, 0.1515], ["Ru", "2e", 0.8961, 0.25, 0.6336], ["Zn", "4f", 0.4181, 0.0519, 0.7278]]}}, "values": {"formation_energy_eV_per_atom": -0.435, "energy_above_hull_meV_per_atom": 0, "cohesive_energy_eV_per_atom": 4.34, "band_gap_eV": 0.0, "states_at_fermi_level_per_eV_per_atom": 0.42, "unenhanced_sommerfeld_coefficient_mJ_per_K2_per_mol_of_atoms": 1.0, "density_g_per_cm3": 10.9, "volume_Å3_per_atom": 17.63, "magnetic_order": "none", "formation_energy_with_spin_orbit_eV_per_atom": -0.437, "band_gap_with_spin_orbit_eV": 0.0, "states_at_fermi_level_with_spin_orbit_per_eV_per_atom": 0.43, "dimensions_of_bonding": 3, "is_polar": false, "nearest_neighbours_Å": {"Pa–Ru": 2.36, "Zn–Zn": 2.58}, "neighbours": {"Pa": "4 Ru (1 at 2.36, 1 at 2.71 and 2 at 3.40 Å, the nearest two 151° apart), 10 Zn at 3.08 to 3.35 Å and 2 Pa at 3.53 Å", "Ru": "4 Pa (1 at 2.36, 1 at 2.71 and 2 at 3.40 Å) and 6 Zn (2 at 2.65, 2 at 2.71 and 2 at 2.76 Å)", "Zn": "3 Zn (1 at 2.58, 1 at 2.65 and 1 at 2.66 Å), 3 Ru (1 at 2.65, 1 at 2.71 and 1 at 2.76 Å) and 5 Pa at 3.08 to 3.35 Å"}, "shortest_distances_of_other_pairs_Å": {"Ru–Ru": 3.78}, "lowest_mixture_of_other_formulas": [{"formula": "PaRuZn", "space_group": "Immm", "share_of_atoms": 0.635, "formation_energy_eV_per_atom": -0.492, "structure_is_from": "Alexandria"}, {"formula": "Pa2Ru2Zn15", "space_group": "R-3m", "share_of_atoms": 0.365, "formation_energy_eV_per_atom": -0.221, "structure_is_from": "Alexandria"}], "energy_above_that_mixture_meV_per_atom": -42}, "notes_on_the_results": {"notes": ["The formation energy is relative to tetragonal Pa, hcp Ru and hcp Zn.", "The relaxed crystal is itself among the listed phases, one from OQMD.", "No lower state came from starting with parallel or opposed spins."]}, "run_times": {"relaxation_and_ground_state": ["The learned potential PET-MAD, first guess at the structure, which DFT may not use (8 atoms): 17 s on 4 vCPUs (Intel Xeon).", "r²SCAN single point, 8 runs (8 atoms): from 17 s (224 k-points, light settings) to 57 s (224 k-points, spin-polarised, light settings) on 4 vCPUs (Intel Xeon), summing to 4.2 min.", "r²SCAN single point, 5 runs: from 15 s (8 atoms, 648 k-points) to 41 s (16 atoms, 120 k-points, spin-polarised, light settings) on 16 vCPUs (Intel Xeon), summing to 2.2 min.", "r²SCAN relaxation (8 atoms, 264 k-points, 8 steps): 36 s on 16 vCPUs (Intel Xeon).", "r²SCAN single point with band energies (8 atoms, 320 k-points, bands at 450 k-points): 12 s on 16 vCPUs (Intel Xeon).", "r²SCAN single point with density of states (8 atoms, 144 k-points, 1,152-point k-mesh for the density of states): 14 s on 16 vCPUs (Intel Xeon).", "r²SCAN+SOC single point with density of states (8 atoms, 144 k-points, 1,152-point k-mesh for the density of states): 31 s on 16 vCPUs (Intel Xeon).", "Together these used 78 vCPU-minutes."]}}